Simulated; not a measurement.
{"formula": "Tl2BaSn2S4", "space_group": "C2/m", "property": "refractive index and optical absorption", "method": {"name": "r²SCAN+rVV10 by independent particles, moved to HSE06's gap, without excitons, local fields, phonons or spin–orbit coupling", "program": "dft", "known_error": "In our tests on 54 crystals with direct gaps over 1.2 eV, it missed the refractive index measured below the gap by 3% on average, while Abbe numbers were about a quarter too high, and absorption near the edge was often only half the measured."}, "notes": ["If p, d or f levels of Tl form a band edge, spin–orbit coupling mixes them, which can shrink the spread between polarisations.", "The onsets share the error of HSE06's gap. In our tests on 56 compounds of Tl, Pb or Bi, HSE06 without spin–orbit coupling missed the measured gap by 0.5 eV on average, and was usually too wide.", "Coordinates of k are in the reciprocal axes of the conventional cell.", "The remaining notes are on the crystal's structure and ground state.", "Without spin–orbit coupling, a narrow gap in r²SCAN+rVV10 of a compound of Sb, Te, Hg or Tl can be too wide as well as too narrow.", "With spin–orbit coupling a gap in r²SCAN+rVV10 is usually too narrow, so it needn't be nearer the real one than the gap without."], "caution": "Some of these results are doubtful; see the notes after them.", "values": {"refractive_index_at_long_wavelengths": 3.15, "electronic_permittivity": 9.94, "refractive_index_at_589_nm": 3.19, "refractive_index_at_589_nm_by_polarisation": {"at 55° from c": 2.66, "at 28° from a": 3.11, "along b": 3.76}, "birefringence_at_long_wavelengths": 0.586, "birefringence_at_589_nm": 1.099, "abbe_number": null, "onset_of_direct_absorption_at_1_per_μm_eV": 0.86, "onset_above_band_gap_eV": 0.02, "onset_of_direct_absorption_at_10_per_μm_eV": 1.58, "direct_absorption_at_589_nm_per_μm": 12, "efficiency_of_an_ideal_solar_cell_0.5_μm_thick_by_direct_absorption_percent": 26.9}, "structure": {"cell": {"a": 18.396, "b": 4.046, "c": 7.98, "beta": 117.49}, "sites": [["Tl", "4i", 0.1047, 0, 0.579], ["Ba", "2a", 0, 0, 0], ["Sn", "4i", 0.2923, 0, 0.899], ["S", "4i", 0.1861, 0, 0.2751], ["S", "4i", 0.4306, 0, 0.1906]], "relaxed_in": "r²SCAN+rVV10", "starting_structure": "a calculated one from the Alexandria database"}, "ground_state": {"method": "r²SCAN+rVV10", "program": "dft", "energy_above_hull_meV_per_atom": 76, "magnetic_order": "none"}, "notes_on_the_results": {"notes": ["Every transition is moved up by 0.17 eV, which makes the least direct gap 0.86 eV, as in HSE06. That is also its band gap, to within 0.02 eV.", "The transition across r²SCAN+rVV10's least direct gap, at a point near k = (1, 0.14, −0.5), is allowed: its Kane energy 2|p|²/m is 2.24 eV, as a mean over polarisations.", "Some polarisation reaches 1 per μm at 0.86 eV, and at 1.47 eV all of them do, a spread of 0.61 eV. The first polarisation lies at 49° from a and the last along b, 90° apart.", "Up to 8 eV, the mean ε₂, smoothed by 0.1 eV, has a peak of 12 at 4.4 eV.", "Light of 589 nm lies above the direct gap, so the index there is the real part of a complex one, which we haven't tested and which can change fast with the wavelength. The mean index rises by 0.1274 from 656 to 486 nm, for an Abbe number of 17.2, which doesn't count, since the crystal absorbs at or near those wavelengths.", "Sunlight (AM1.5G) offers 52.4 mA/cm² above the band gap of 0.85 eV, of which a film 500 nm thick on a mirror, with no reflection at its front, absorbs 52.0. With only the radiative loss of a perfect absorber with that gap, a film's efficiency would be 26.9%.", "Spin–orbit coupling, which is left out, narrows the least direct gap by 0.12 eV, and may move the onsets by as much."]}, "run_times": {"this_property": ["HSE06 single point with band energies (9 atoms, 80 k-points, bands at 6 k-points): 35 s on 16 vCPUs (Intel Xeon).", "r²SCAN+rVV10 single point with independent-particle optics (9 atoms, 135 k-points, 96 bands, k·p interpolation between the k-points): 96 s on 4 vCPUs (Intel Xeon).", "r²SCAN+rVV10 single point with independent-particle optics (9 atoms, 135 k-points, 1 k-point for the optics, 20 empty bands): 60 s on 4 vCPUs (Intel Xeon).", "Together these used 20 vCPU-minutes."]}}